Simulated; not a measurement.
{"formula": "V2O3", "space_group": "Iba2", "property": "magnetic ground state among collinear orders", "method": {"name": "r²SCAN+U (U = 1 eV on V)", "program": "dft", "known_error": "On oxides and halides with a U in our tests, it told rightly whether a magnet has a net moment or is an antiferromagnet in 158 of 184, missed measured ordered moments by 0.3 μB on average, and gave an order to 10 of 11 that really have none."}, "notes": ["The moments are spins alone, and a site's is that within a sphere whose radius is about 0.4 of its atom's shortest bond.", "A label such as V3 counts that element's sites, in the structure's order.", "The crystal's structure is within 0.1 Å of space group Ibca.", "In our tests on oxides, the gap in r²SCAN with a U missed measured ones by 0.5 eV on average, and was about as often too wide as too narrow.", "With a U, an order of the d orbitals can distort a crystal far more than it really does."], "caution": "Some of these results are doubtful; see the notes after them.", "structure": {"cell": {"a": 9.405, "b": 9.489, "c": 9.328}, "sites": [["V", "4a", 0, 0, 0], ["V", "4b", 0, 0.5, 0.0611], ["V", "8c", 0.0018, 0.2492, 0.2802], ["V", "8c", 0.2168, 0.2499, 0.0297], ["V", "8c", 0.2489, 0.4688, 0.7807], ["O", "8c", 0.0931, 0.3915, 0.9057], ["O", "8c", 0.0944, 0.1076, 0.154], ["O", "8c", 0.1318, 0.3501, 0.6345], ["O", "8c", 0.1328, 0.1482, 0.4271], ["O", "8c", 0.1401, 0.1211, 0.8761], ["O", "8c", 0.1408, 0.3791, 0.1834]], "relaxed_in": "r²SCAN+U (U = 1 eV on V)", "starting_structure": "a calculated one from the Materials Project"}, "values": {"magnetic_order": "antiferromagnetic", "kind_of_order_is_decided_in_this_method": false, "net_moment_μB_per_formula_unit": 0.0, "site_moments_μB": {"V3": [1.54, -1.54], "V4": [1.51, -1.51], "V5": [1.52, -1.52], "V1": [1.51, -1.51], "V2": [1.51, -1.51]}, "list_of_orders": [{"order": "the ground state's order (spins opposed in half of the V–V pairs at 3.11 Å, 7/10 at 3.15 Å, 3/10 at 3.53 Å, half at 3.57 Å, all at 4.67 Å and half at 4.71 Å)", "energy_meV_per_magnetic_atom": -0.4}, {"order": "parallel spins", "energy_meV_per_magnetic_atom": 0}, {"order": "spins opposed in none of the V–V pairs at 3.11 Å, 3/10 at 3.15 Å, 3/10 at 3.53 Å, none at 3.57 Å, none at 4.67 Å and 1/3 at 4.71 Å", "energy_meV_per_magnetic_atom": 0.3}, {"order": "spins opposed in none of the V–V pairs at 3.11 Å, 3/10 at 3.15 Å, 3/10 at 3.53 Å, none at 3.57 Å, none at 4.67 Å and 1/6 at 4.71 Å", "energy_meV_per_magnetic_atom": 0.6}, {"order": "spins opposed in all of the V–V pairs at 3.11 Å, 2/5 at 3.15 Å, 2/5 at 3.53 Å, all at 3.57 Å, none at 4.67 Å and none at 4.71 Å", "energy_meV_per_magnetic_atom": 3.3}]}, "ground_state": {"method": "r²SCAN+U", "program": "dft", "energy_above_hull_meV_per_atom": 0}, "notes_on_the_results": {"notes": ["By their coarse meshes of k-points, the list's energies can be several meV off.", "The crystal's relaxation began in space group Ia-3 with 40 atoms in the primitive cell, and didn't keep that symmetry.", "The magnetic order is undecided, since the lowest states are too close to rank with confidence. One of them has a net moment of 3.0 μB per formula unit, and the values are for another. Spins are opposed in half of the V3–V4 pairs at 3.10 Å and in all of the V2–V5 pairs at 3.12 Å.", "This is the lowest state found from 84 collinear starts. The list's distances and energies, per V, are from rougher runs with fewer k-points, on the structure relaxed from parallel spins. With the two compared states relaxed and with the full k-points, this state lies 3.1 meV per V below parallel spins. In the rougher runs, an opposed order at +1.1 meV per V has a gap in r²SCAN+U that is 0.76 eV wider than parallel spins'. The list leaves out further states, from +1.1 up.", "The electrons with a U may settle in several states, and this is the lowest that a search found in this cell. The orbitals with a U have less symmetry than the starting structure, and the atoms were free to follow. A run that starts from free atoms' orbitals, with high parallel spins, ends instead in a metal. Before DFT's relaxation, which may have begun from a structure that a learned potential had relaxed, that lies 25 meV per atom above the lowest state that a search of the orbitals finds."]}}